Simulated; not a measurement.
{"formula": "Ti2Pt2InSb", "space_group": "I-42d", "property": "Seebeck coefficient against doping and temperature", "of": {"carriers": "holes"}, "method": {"name": "Boltzmann equation at a constant relaxation time, on HSE06's bands with spin–orbit coupling", "program": "The DFT code and BoltzTraP2 26.3.1", "known_error": "In our tests on 16 doped crystals with gaps under 1 eV in r²SCAN, it missed 66 measured coefficients by 20 μV/K in the median, and nine in ten by under 70. Our tests had bands that were fitted to HSE06's levels at fewer k-points."}, "notes": ["In an intermetallic compound of a transition metal, HSE06 can make the gap far too wide.", "Each mass is that of one parabolic band with as many holes and the same conductivity or Seebeck coefficient. Those are of the holes alone, and count the undoped crystal's own among them.", "The values without an axis are for grains of all orientations side by side.", "While one sign of carrier conducts, the coefficient depends on how the relaxation time changes with energy, and not on its length. The second set of values has scattering in proportion to the density of states, which in doped crystals missed measurements by more, nearly always falling short, and sometimes had the wrong sign.", "The highest power factor is sought among the dopings of 10¹⁷ to 10²¹ per cm³ that give the coefficient the carriers' own sign, and leave the Fermi level within 0.5 eV of the gap.", "Doping only moves the Fermi level in the static crystal's bands, which is crude at 10²¹ per cm³. Phonon drag and polarons are left out, and whether the crystal can be so doped or so heated isn't calculated.", "The remaining notes are on the crystal's structure and ground state.", "In an intermetallic compound, boride, carbide or silicide of a transition metal, the gap in r²SCAN can be too wide as well as too narrow.", "With spin–orbit coupling a gap in r²SCAN is usually too narrow, so it needn't be nearer the real one than the gap without."], "caution": "Some of these results are doubtful; see the notes after them.", "values": {"net_doping_per_cm3": [1e+18, 1e+19, 1e+20, 1e+21], "seebeck_coefficient_microvolt_per_K": {"300 K": [635, 437, 245, 86], "600 K": [721, 523, 326, 140], "900 K": [609, 564, 368, 175]}, "seebeck_coefficient_with_scattering_by_density_of_states_microvolt_per_K": {"300 K": [579, 381, 193, 48], "600 K": [666, 467, 271, 90], "900 K": [562, 513, 317, 126]}, "seebeck_coefficient_by_axis_microvolt_per_K": {"a": {"300 K": [636, 438, 246, 87], "600 K": [722, 524, 327, 140], "900 K": [602, 565, 369, 176]}, "c": {"300 K": [633, 435, 242, 85], "600 K": [719, 521, 324, 139], "900 K": [624, 562, 366, 173]}}, "conductivity_over_relaxation_time_1e18_per_ohm_m_s": {"300 K": [0.017, 0.17, 1.7, 16], "600 K": [0.015, 0.15, 1.5, 13], "900 K": [0.014, 0.12, 1.2, 11]}, "conductivity_over_relaxation_time_by_axis_1e18_per_ohm_m_s": {"a": {"300 K": [0.018, 0.18, 1.7, 16], "600 K": [0.015, 0.15, 1.5, 14], "900 K": [0.015, 0.12, 1.2, 11]}, "c": {"300 K": [0.017, 0.17, 1.7, 15], "600 K": [0.014, 0.14, 1.4, 12], "900 K": [0.013, 0.11, 1.1, 9.9]}}, "undoped_seebeck_coefficient_microvolt_per_K": {"600 K": -42, "900 K": -53}, "undoped_seebeck_coefficient_with_scattering_by_density_of_states_microvolt_per_K": {"600 K": -68, "900 K": -62}, "undoped_seebeck_coefficient_by_axis_microvolt_per_K": {"a": {"600 K": -46, "900 K": -80}, "c": {"600 K": null, "900 K": null}}, "undoped_conductivity_over_relaxation_time_1e18_per_ohm_m_s": {"600 K": 9.2e-05, "900 K": 0.008}, "undoped_conductivity_over_relaxation_time_by_axis_1e18_per_ohm_m_s": {"a": {"600 K": 9.4e-05, "900 K": 0.0084}, "c": {"600 K": 8.8e-05, "900 K": 0.0071}}, "undoped_carriers_of_each_sign_per_cm3": {"600 K": 3000000000000000.0, "900 K": 3.1e+17}, "fermi_level_below_the_valence_band_top_eV": {"300 K": [-0.12, -0.06, 0.0, 0.11], "600 K": [-0.31, -0.19, -0.07, 0.08], "900 K": [-0.51, -0.34, -0.16, 0.04]}, "conductivity_mass_in_electron_masses": {"300 K": [1.6, 1.6, 1.6, 1.8], "600 K": [1.9, 1.9, 1.9, 2.1], "900 K": [2.3, 2.4, 2.4, 2.7]}, "seebeck_mass_in_electron_masses": {"300 K": [3.0, 3.0, 3.0, 3.0], "600 K": [2.9, 2.9, 2.9, 2.8], "900 K": [2.7, 2.7, 2.7, 2.6]}, "highest_power_factor_over_relaxation_time_1e10_W_per_m_K2_s": {"300 K": 13, "600 K": 27, "900 K": 32}, "doping_at_that_power_factor_per_cm3": {"300 K": 4e+20, "600 K": 7e+20, "900 K": 9e+20}, "seebeck_coefficient_at_that_power_factor_microvolt_per_K": {"300 K": 140, "600 K": 169, "900 K": 184}, "gap_of_these_bands_eV": 1.22}, "structure": {"cell": {"a": 6.185, "c": 12.414}, "sites": [["Ti", "8c", 0, 0, 0.245], ["Pt", "8d", 0.2559, 0.25, 0.125], ["In", "4a", 0, 0, 0], ["Sb", "4b", 0, 0, 0.5]], "relaxed_in": "r²SCAN", "starting_structure": "a calculated one from the Open Quantum Materials Database"}, "ground_state": {"method": "r²SCAN", "program": "dft", "energy_above_hull_meV_per_atom": 0, "magnetic_order": "none"}, "notes_on_the_results": {"notes": ["HSE06's levels were calculated at every k-point. A rough fit to them, from r²SCAN's bands, served only to choose the first of those k-points.", "The bands have a gap of 1.22 eV, against a gap of 0.82 eV in r²SCAN with spin–orbit coupling.", "Within 0.3 eV of their top, the valence bands have maxima at Γ (one valley, shared by 2 bands).", "The sums count the calculated bands' states within 1.2 eV of the band edges, with BoltzTraP2's limit on the Fermi function's argument (fd._FD_XMAX) set to 60. For the second set, our script finds the mean squared velocity at each energy in bins of 0.005 meV, on up to eight randomly shifted k-meshes.", "BoltzTraP2 interpolated the bands from 139 k-points that symmetry leaves distinct, and misses further points near the edges by about 2 meV. As a check, the sums were repeated with those further points in the interpolation, with other random shifts. That changes the given tables of Seebeck coefficients and conductivities by 9% or less, with a coefficient's size taken as at least 86 μV/K and at most 500. Any that it changes by over 10%, or doesn't give, is null, as is an axis's coefficient wherever its conductivity is. So is any mass or power factor that rests on one, or itself changes by over 10%, or whose best doping isn't settled.", "The undoped crystal's own electrons and holes change the coefficient by 10 μV/K or more up to 10¹⁸ per cm³ at 900 K, and the second set's often at heavier doping and lower temperature too. Those values hang on the gap, and on giving electrons and holes the same relaxation time.", "The undoped values hang on the gap, and the coefficient above all on the assumption that electrons and holes have the same relaxation time. At 600 K they hold only for a perfect crystal, since a real one's defects can outnumber so few carriers. At 300 K so few carriers cross the gap that they aren't given."]}, "run_times": {"this_property": ["r²SCAN+SOC single point with band energies, 7 runs (12 atoms, 75 k-points): from 14 s (bands at 5 k-points) to 47 s (bands at 61 k-points) on 16 vCPUs (AMD EPYC), summing to 3.2 min.", "Gaussian-process model of a hybrid's correction to the bands, 5 runs: 1 to 3 s each on 4 vCPUs (AMD EPYC), summing to 11 s.", "HSE06+SOC single point with band energies, 5 runs (12 atoms, 16 k-points, light settings): from 3.1 min (bands at 9 k-points) to 3.7 min (bands at 12 k-points) on 16 vCPUs (AMD EPYC), summing to 17 min.", "HSE06+SOC single point with band energies, 4 runs (12 atoms, 16 k-points, light settings): from 2.0 min (bands at 2 k-points) to 20 min (bands at 69 k-points) on 16 vCPUs (Intel Xeon), summing to 59 min.", "BoltzTraP2, band interpolation and Boltzmann transport, 2 runs (12 atoms, 38 bands): 44 s (139 irreducible k-points) and 57 s (167 irreducible k-points) on 4 vCPUs (AMD EPYC).", "BoltzTraP2, band interpolation and search for valleys (12 atoms, 38 bands, 139 irreducible k-points): 4 s on 4 vCPUs (AMD EPYC).", "Together these used 21 vCPU-hours."]}}